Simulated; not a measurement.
{"formula": "La2Ru2Si", "space_group": "C2/c", "property": "optical response and colour of a metal", "method": {"name": "r²SCAN", "program": "dft", "known_error": "In our tests on 21 metals, its reflectance near 633 nm missed the measured one by 4 percentage points in the median, but by 19 to 28 in copper, TiN and AuAl₂, and in an earlier test by 38 in VN."}, "notes": ["The spectrum is that of independent particles, without local fields or spin–orbit coupling. The free electrons' damping isn't calculated, but taken as 0.1 eV. The transitions between bands are smeared by 0.1 eV, and their lifetimes, which would smooth peaks and dips, are left out.", "A reflectance is a flat surface's at normal incidence, and the colour is that of its mirror reflection in daylight. They and ε are means over polarisations. The film is free-standing and has that mean ε, and the sunlight is AM1.5G. The sphere is far smaller than the wavelength, and a value for a range is a mean over photon energy.", "r²SCAN misplaces the f levels of La, so the transitions from or to them are unreliable.", "The lowest plasmon is taken as the first energy at which ε₁ rises through zero with an ε₂ under 2, or under 5 if that zero is sharp. The strongest peak of energy loss can lie far higher. Over 8 eV ε₁ often grazes zero, so the plasmon can be many eV wide, and another zero could have counted. Its energy hasn't been tested against measurement."], "structure": {"cell": {"a": 10.092, "b": 5.995, "c": 7.612, "beta": 110.16}, "sites": [["La", "8f", 0.1508, 0.1446, 0.1556], ["Ru", "8f", 0.1256, 0.3522, 0.5295], ["Si", "4e", 0, 0.5753, 0.25]], "relaxed_in": "r²SCAN", "starting_structure": "a calculated one from the Alexandria database"}, "values": {"unscreened_plasma_energy_of_free_electrons_eV": 2.52, "least_unscreened_plasma_energy_over_polarisations_eV": 1.91, "polarisation_of_plasmon_and_onset": "in the direction in which the crystal conducts best", "lowest_plasmon_eV": 12.0, "interband_onset_eV": null, "reflectance_percent": {"450 nm": 54, "550 nm": 55, "633 nm": 54, "650 nm": 54}, "permittivity_at_633_nm": {"ε1": 6.1, "ε2": 25}, "interband_ε2": {"0.5 eV": 43, "0.75 eV": 31, "1 eV": 29, "1.25 eV": 31, "1.5 eV": 28, "2 eV": 25, "3 eV": 17, "5 eV": 8.6}, "colour_CIELAB": {"L*": 79, "a*": -1, "b*": 1, "C*": 1}, "sunlight_absorbed_by_an_opaque_piece_percent": 45, "daylight_through_a_10_nm_film_percent": 17, "width_of_hyperbolic_range_eV": 0.0, "absorption_of_a_small_sphere_in_water_um2_per_um3": {"400 to 700 nm": 12, "700 to 1350 nm": 4.1}, "mean_interband_ε2_from_800_to_2500_nm": 31}, "ground_state": {"method": "r²SCAN", "program": "dft", "energy_above_hull_meV_per_atom": 82, "magnetic_order": "none"}, "notes_on_the_results": {"notes": ["The free electrons' plasma energy is 2.52 eV (2.9 at 32° from a, 2.6 at 52° from c and 1.9 along b). The plasmon is given for light polarised in the direction in which the crystal conducts best. That polarisation's ε₁ first rises through zero at 0.79 eV, but with an ε₂ of 27 that is too damped to count as a plasmon. The lowest zero that is sharp, or has little loss, is the plasmon at 12.00 eV.", "For light polarised in the direction in which the crystal conducts best, the ε₂ of the transitions between bands is already over 1 at 0.3 eV, the lowest energy that is looked at, so no onset is given. A clear window, in which it stays under 1 just above the plasmon, is looked for only where the plasmon lies under 5 eV.", "At 633 nm, depending on the polarisation, the reflectance runs from 50 to 59%, a contrast of 9 points.", "The absorption of a small sphere of it in water has no strong, clear peak between 0.5 and 5 eV, but rises to 61 μm² per μm³ by 5 eV. The sphere's plasmon needs ε₁ near −3.5 and a small ε₂.", "From 2.27 eV to 3.23 eV, ε₁ is negative for one polarisation and positive for another, and that is the widest of several such stretches. But to count as hyperbolic it has to be larger in size than ε₂ in both, and no such range is 0.05 eV wide. Within that stretch it comes nearest at 2.67 eV, where ε is −2.7 + 27i at 37° from c and 1.6 + 16i at 17° from a."]}, "run_times": {"this_property": ["r²SCAN single point with independent-particle optics (10 atoms, 300 k-points, 189 bands, k·p interpolation between the k-points): 73 s on 16 vCPUs (AMD EPYC)."]}}